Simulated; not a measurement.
{"fragment": "CH3CCHCCH2", "formula": "C5H6", "face": "NiSi(111)", "about": "Part of a network of reactions for the thermal atomic layer deposition of NiSi on itself. The slab was cut from the crystal at rev-vdW-DF2's lattice (a = 5.156, b = 3.364, c = 5.600 Å), and is 8.2 Å thick, with its lowest 57% of atoms held and Ni and Si outermost. In rev-vdW-DF2 it had the lowest surface energy, by only 1 to 3%, of 39 endings of 9 low-index faces that aren't polar, each in its smallest cell, at chemical potentials midway between those of the film's equilibria with its two neighbouring solids. In rev-vdW-DF2's tests of this slab with Cl, CO and an adatom, a finer k-mesh than the energies' moved an energy of adsorption by up to 0.01 eV (0.8%), a wider cell (where the site was the same) by 0.009 eV (0.7%), and more held layers by 0.03 eV (2.3%), where the percentages are of those energies' mean size.", "method": "Plane-wave PAW DFT. rev-vdW-DF2 made the structures and vibrations, from starts that learned potentials proposed, and r²SCAN+rVV10, optB88-vdW and RPBE are single points on those structures. optB88-vdW is close kin to rev-vdW-DF2, so their agreement shows little, and RPBE has no dispersion, so it binds large fragments too weakly. A star marks what is adsorbed. Each fragment is alone in its cell on a clean face, where a film that grows is crowded and rough. Energies are electronic, with no zero-point energy unless they say so. The slab is Ni42Si48, with its lowest 51 atoms held, in a cell of 1.16 nm² by 25 Å, with a dipole correction. Its k-mesh is 2×2 shifted for structures and 3×3 shifted for energies, which are extrapolated from a Gaussian smearing of 0.2 eV. Each energy had a search for lower electronic states. rev-vdW-DF2's also tested for a magnet, and the other methods have spin only where it found one. Free molecules and solids were relaxed in rev-vdW-DF2 too, in cells and meshes of their own, and each method has one cutoff for them and the slab. Atoms count as bonded within 1.22 times the sum of their covalent radii plus 0.1 Å, and hollows of different stacking aren't told apart. Wavenumbers are with the slab held still, so by the reduced mass the stretch of a bond to one of its atoms is too low, by up to about half where that atom is much the lighter.", "search": "The learned potential PET-MAD relaxed 112 starts, which were made by docking it at random sites. It then tried 96 changes to the lowest. Another learned potential relaxed 144 more starts. DFT relaxed 5 of the proposed structures.", "known_errors": ["Against 9 binding energies of H, O and small molecules on Ru, Rh and Ir, derived from measurements, the mean absolute error was 0.33 eV (29% of the mean size) in rev-vdW-DF2, 0.49 (43%) in r²SCAN+rVV10, 0.33 (29%) in optB88-vdW and 0.29 (25%) in RPBE. In rev-vdW-DF2, all of them were too strong. RPBE's error is mostly that of NH₃ and two alkanes, which it binds too weakly or not at all. In rev-vdW-DF2, 7 differences between them of over 0.2 eV (0.61 on average) were 25% off, and 100% had the right sign. So rev-vdW-DF2 missed our pass mark (0.2 eV and 25%, with differences under 50% off and 85% right in sign). Trends between faces are barely tested. No measured case had a halogen, a precursor or a large ligand, or was on Mo or a compound.", "A random 75 early fragments were searched again, about three times as hard and from another seed. In rev-vdW-DF2 that found a state over 0.1 eV lower (3% of a mean formation energy) in 6 of them, by at most 0.8 eV. The larger ones among them had had about 50 to 65 starts on PET-MAD, where later ones have 112."], "first_starts_that_became_something_else_on_PET-MAD": {"cyclo[C(CH2)C(CH3)CH]*": 6}, "formation_energy_eV": {"reaction": "5 CH4(g) → CH3CCHCCH2* + 7 H2(g)", "rev-vdW-DF2": 4.01, "r²SCAN+rVV10": 4.42, "optB88-vdW": 4.02, "RPBE": 5.63, "range": "1.62 eV, 36% of their mean size (0.41 eV without RPBE)", "signs": "agree"}, "in_rev-vdW-DF2": {"bonded": "C to 1 Si; C to 1 Ni and 1 Si (×2); C to 1 Ni", "bonds_to_the_slab_Å": {"C1–Si(s)": [1.97], "C4–Si(s)": [1.9], "C4–Ni(s)": [2.2], "C5–Ni(s)": [2.11], "C7–Si(s)": [1.88], "C7–Ni(s)": [2.2]}, "own_bonds_Å": {"C1–C4": 1.53, "C4–C5": 1.44, "C5–C7": 1.41, "C7–C8": 1.5}, "bader_charge_e": -2.06, "bader_charges_e": {"C1": -0.59, "C4": -0.76, "C5": -0.08, "C7": -0.75, "C8": 0.03}, "work_function_eV": {"clean": 4.92, "with_it": 4.29}, "d_band_centre_of_the_bonded_atoms_when_clean_eV": -2.02, "largest_move_of_a_slab_atom_Å": 0.42, "poses_and_their_eV_above_it_on_the_structures_mesh": [["C to 1 Si; C to 1 Ni and 1 Si (×2); C to 1 Ni", 0.0], ["C to 1 Si (×2); C to 2 Si", 0.12], ["C to 1 Si (×2); C to 2 Si", 0.21], ["C to 1 Si (×2); C to 1 Ni and 1 Si; C to 1 Ni", 0.35], ["C to 1 Si; C to 1 Ni and 2 Si; C to 1 Ni; C to 2 Si", 0.37]], "structure_Å": "C1 0.00 0.00 1.49; H2 0.60 0.71 2.10; H3 -0.27 -0.84 2.16; C4 -1.24 0.75 1.00; C5 -2.40 0.82 1.85; H6 -2.38 0.21 2.77; C7 -3.58 1.54 1.57; C8 -4.69 1.55 2.57; H9 -5.69 1.60 2.10; H10 -4.61 2.45 3.21; H11 -4.67 0.66 3.23; Si(s) 1.22 -0.59 0.06; Si(s) -1.06 2.02 -0.40; Ni(s) -3.08 0.10 -0.01; Si(s) -3.65 2.48 -0.06"}, "run_times": ["a search for a fragment's poses with the learned potential PET-MAD (101 atoms): 927 s on 16 vCPUs (AMD EPYC).", "relaxations with a learned potential, and not DFT (101 atoms): 36 s on one shared H100.", "rev-vdW-DF2 relaxation of a slab, 6 runs (90 to 101 atoms): 40 to 252 s each on 16 vCPUs (AMD EPYC, Intel Xeon).", "rev-vdW-DF2 single point on a slab, with a search for lower electronic states, 3 runs (90 to 101 atoms): 27 to 589 s each on 16 vCPUs (AMD EPYC).", "r²SCAN+rVV10 single point on a slab, with a search for lower electronic states, 2 runs (90 to 101 atoms): 126 to 244 s each on 16 vCPUs (AMD EPYC).", "optB88-vdW single point on a slab, with a search for lower electronic states, 2 runs (90 to 101 atoms): 44 to 46 s each on 16 vCPUs (AMD EPYC).", "RPBE single point on a slab, with a search for lower electronic states, 2 runs (90 to 101 atoms): 29 to 37 s each on 16 vCPUs (AMD EPYC).", "rev-vdW-DF2 force constants of an adsorbate by finite differences in the DFT code, 2 runs (101 atoms): 570 to 747 s each on 16 vCPUs (AMD EPYC)."]}